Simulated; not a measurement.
{"formula": "Sr2ScSbO6", "space_group": "P2_1/c", "property": "point defect", "of": {"defect": "Sc on Sb's site"}, "method": {"name": "HSE06 supercell at one k-point, with the atoms held where r²SCAN left them after a search in PBEsol, and corrected for its size", "program": "VASP 6.6.1, with our DFT code for the band gap and the permittivities, and pydefect 0.10.1 for the correction", "known_error": "This sort of defect wasn't checked systematically, but donors' levels deeper than 0.1 eV were 0.3 eV from measured ones on average, and anion vacancies' 0.5 eV; it binds localised holes less deeply than our study in r²SCAN, by up to 2 eV in the widest gaps."}, "notes": ["Charges from +4 to −2 were calculated, in a supercell of 80 atoms whose images lie 11.4 Å apart. There, at one mean-value k-point, away from Γ, VASP relaxed 25 defect structures with PBEsol, and then, with r²SCAN, the best at each charge that the defect held. A relaxation stops, often at its first step in the second functional, once it is predicted to gain under 4 meV more in the first or 8 meV in the second, and that gain is counted. One that runs out of steps may have up to 50 meV left. The size correction (after Kumagai and Oba) uses a static permittivity of 18 to 21 by axis.", "Where Sc has a partly filled d or f shell, its levels are less sure, since its structures and spins come from semilocal functionals, and a hybrid too can misplace such a shell.", "This Sc has no valence electron left to give once the defect's charge is −2, so at 0 the further holes are on the host's atoms. Only the nearest neighbours are listed, so longer bonds may be left out.", "The remaining notes are on the crystal's structure and ground state.", "The gap in r²SCAN is typically 20 to 30% too narrow, by our tests."], "caution": "Some of these results are doubtful; see the notes after them.", "structure": {"cell": {"a": 5.7, "b": 5.689, "c": 9.848, "beta": 125.3}, "sites": [["Sr", "4e", 0.254, 0.0167, 0.7503], ["Sc", "2a", 0, 0, 0], ["Sb", "2d", 0.5, 0, 0.5], ["O", "4e", 0.2001, 0.0074, 0.2568], ["O", "4e", 0.2641, 0.7212, 0.0296], ["O", "4e", 0.3098, 0.2333, 0.0297]], "relaxed_in": "r²SCAN", "starting_structure": "a calculated one from the Materials Project"}, "values": {"host_band_gap_eV": 5.71, "stable_charges": null, "transition_levels": [{"charges": "+1/0", "above_valence_band_eV": null, "below_conduction_band_eV": null}, {"charges": "0/-2", "above_valence_band_eV": 1.15, "below_conduction_band_eV": 4.56}]}, "ground_state": {"method": "r²SCAN", "program": "our DFT code", "energy_above_hull_meV_per_atom": 0, "magnetic_order": "none"}, "notes_on_the_results": {"notes": ["VASP then ran HSE06 on five of the defect's structures and on the perfect cell, with the atoms held. Those are the states that were stable in r²SCAN or might become so, with any other spin that lay lowest in PBEsol but that neither of the two could hold, and the hybrid hasn't tested any other charge. The valence-band top is the perfect cell's highest level, moved by r²SCAN's step from its k-point to the true top, and the gap of 5.7 eV is HSE06's by our DFT code. These values leave out spin–orbit coupling, which hardly changes the ground state's gap.", "The study in r²SCAN has these doubts. At a charge of +1, but for the move of the valence-band top to HSE06's, holes are bound hardly more deeply than in the perfect crystal, if at all, and may lie on the host. So that charge isn't counted. By this method a hole also traps itself in the perfect crystal, by 0.47 eV, so no more than the rest of its depth binds it to the defect. Whether a charge more positive than −1 is stable isn't known, since that turns on an energy that this method can't give. The hybrid ran only on its structures, so a level beside a charge of +1 isn't settled here either.", "As the Fermi level rises through the gap, the defect's charge seems to go from +1 to 0, then −2. (+1/0) isn't settled, and came out 0.54 eV above the valence-band top and 5.16 eV below the conduction-band bottom. (0/−2) lies 1.15 eV above the valence-band top and 4.56 eV below the conduction-band bottom. It takes more than one electron at once (negative U), and there the charge −1 lies 0.19 eV higher.", "Counting from the valence-band top, the study from r²SCAN's energies, in the same gap, has (+1/−1) unsettled at 0.88 eV; (−1/−2) at 1.26 eV. That study's energy at a charge of −1 isn't plain r²SCAN's, whose self-interaction tends to spread a carrier. The trapped hole's energy is taken from its orbital, as calculated in the same structure without that carrier. Not all of that study's levels are settled.", "At a charge of −2, it has 6 O at 2.08 Å, where Sb had 6 O at 1.98 Å. At a charge of 0, it has 6 O at 1.97 to 2.14 Å, where Sb had 6 O at 1.98 Å, and 2 O atoms have moved 0.7 to 0.8 Å off their sites, and two O have formed a bond of 1.51 Å. At a charge of +1, with one unpaired electron and 52% of the atoms' spin on one O, it has 6 O at 1.96 to 2.14 Å, where Sb had 6 O at 1.98 Å, and one O atom has moved 0.9 Å off its site, and two O have formed a bond of 1.48 Å.", "At a charge of +1, HSE06 leaves a force of 1.4 eV/Å, net of any in the perfect cell, on an atom, so that state might gain up to some tenths of an eV by relaxing. With self-interaction taken out, the study in r²SCAN traps a hole 1.26 eV from the valence-band top, at a charge of −1. Methods can differ by half an eV or more on such a carrier, even on one structure.", "HSE06 often makes so wide a gap too narrow, by a few tenths of an eV or, in the widest, by over 2 eV, so levels may lie further from one edge or both than is given, and one just inside the true gap may be missed."]}, "run_times": {"this_property": ["Our DFT code, r²SCAN single point (20 atoms, 36 k-points): 11 s on 4 vCPUs (Intel Xeon 6975P-C).", "Our DFT code, HSE06 single point with band energies (20 atoms, 24 k-points, bands at 3 k-points): 95 s on 16 vCPUs (Intel Xeon).", "Our DFT code, r²SCAN single point with band energies (20 atoms, 80 k-points, bands at 4 k-points): 30 s on 4 vCPUs (Intel Xeon).", "Our DFT code, r²SCAN DFPT Γ-point phonons, permittivity and Born charges with their ground state (20 atoms, 36 k-points, further k-points of its own for the field's response): 43 s on 16 vCPUs (AMD EPYC).", "pydefect, finite-size charge corrections, 37 runs: 1 to 4 s each on 4 vCPUs, summing to 91 s.", "Its runs, timed or not, include those on the perfect crystal, and the semilocal search for the defect's structures."]}}